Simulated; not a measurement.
{"formula": "ScMg2Sn2", "space_group": "Cmcm", "property": "Bader charges", "method": {"name": "r²SCAN, with Bader's analysis of the density", "program": "our DFT code", "known_error": "In our tests on over 100 crystals, our DFT code's and VASP's mean charges of an element differed by 0.01 e in the median, and by about 0.3 e at most, in perchlorates, where our DFT code's match a calculation with all the electrons."}, "notes": ["Sites are numbered by element in the order of the structure's list, and are given only where an element's atoms differ by 0.05 e or more.", "A Bader charge is not an oxidation state: in a salt it's usually smaller, and in an alloy it also counts how the atoms share the space.", "Our own script averages the atoms' charges, and gives any maximum of the density on a bond between two like atoms of a non-metal or metalloid to those atoms.", "Electrons between the atoms, as in an electride, count as an atom's unless the density has a maximum there.", "The values leave out spin–orbit coupling."], "values": {"mean_charges_e": {"Sc": 1.4, "Mg": 0.86, "Sn": -1.56}, "charges_of_unlike_sites_e": {"Mg1": 0.76, "Mg2": 0.96, "Sn1": -2.6, "Sn2": -0.53}, "mean_basin_volumes_Å3": {"Sc": 13.5, "Mg": 13.2, "Sn": 36.9}}, "structure": {"cell": {"a": 4.331, "b": 24.293, "c": 4.324}, "sites": [["Sc", "4c", 0, 0.1544, 0.25], ["Mg", "4c", 0, 0.5483, 0.25], ["Mg", "4c", 0, 0.9523, 0.25], ["Sn", "4c", 0, 0.3684, 0.25], ["Sn", "4c", 0, 0.7495, 0.25]], "relaxed_in": "r²SCAN", "starting_structure": "a calculated one from the Alexandria database"}, "ground_state": {"method": "r²SCAN", "program": "our DFT code", "energy_above_hull_meV_per_atom": 119, "magnetic_order": "none"}, "run_times": {"this_property": ["Our DFT code, r²SCAN single point with Bader charges (10 atoms, 384 k-points): 40 s on 4 vCPUs (AMD EPYC)."]}}